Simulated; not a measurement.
{"series": "ScCl3* + Al* → ScCl2* + AlCl* on Al₃Sc(111)", "what_changes": "the layer that covers the face", "about": "These values are gathered from the members' own records, and the series may have further members that aren't given here. A pair of members is compared in the methods that have both. The methods disagree on it if two put it in opposite orders, each by more than any stated margin, and it's otherwise too close to tell if one is within that margin. Signs are counted likewise. A percentage is null where the mean size is within the margin. Agreement between methods doesn't show that they're right.", "quantities": [{"quantity": "the top above the reactants, in eV", "methods_and_checks": ["Plane-wave PAW DFT. rev-vdW-DF2 made the structures and vibrations, from starts that learned potentials proposed, and r²SCAN+rVV10, optB88-vdW and RPBE are single points on those structures. optB88-vdW is close kin to rev-vdW-DF2, so their agreement shows little. RPBE has no dispersion, so it binds large fragments too weakly, to the slab and to each other. A star marks what is adsorbed. Energies are electronic, with no zero-point energy unless they say so. PET-MAD ran with D3 dispersion. A covered cell keeps its whole layer, and no barrier to getting through that is counted. Against 15 barriers of small molecules on Ru, Rh, Ir and NiAl, derived from measurements (three are those of functionals that match molecular beams, one of them RPBE), the mean absolute error was 0.41 eV (46% of the mean size) in rev-vdW-DF2, 0.50 (55%) in r²SCAN+rVV10, 0.35 (39%) in optB88-vdW and 0.16 (18%) in RPBE. On average rev-vdW-DF2 put the 7 from the gas 0.56 eV (77%) too low, the 5 splittings on the surface 0.29 eV (31%) too low and the 3 recombinations 0.28 eV (22%) too high. In rev-vdW-DF2, 29 differences between them of over 0.2 eV (0.87 on average) were 58% off, and 86% had the right sign. So rev-vdW-DF2 missed our pass mark (0.2 eV and 25%, with differences under 50% off and 85% right in sign). RPBE met it. Trends between faces are barely tested. No measured case had a halogen, a precursor or a large ligand, or was on Mo or a silicide. That check is of clean faces. Among spectators only two values were checked, water's binding among O on Ru and CO's barrier to burning among O on Rh (with 0.44 of a layer, against the measured 0.5), and the mean absolute error was 0.18 eV (20% of the mean size) in rev-vdW-DF2, 0.33 (37%) in r²SCAN+rVV10, 0.18 (21%) in optB88-vdW and 0.27 (30%) in RPBE. These are too few for a pass."], "members": [{"member": "none", "rev-vdW-DF2": 0.93, "r²SCAN+rVV10": 0.94, "optB88-vdW": 0.96, "RPBE": 0.73}, {"member": "Al*, 19 in the cell, or 16.4 a nm²", "note": "Its own record lists doubts. ", "rev-vdW-DF2": 0.7, "r²SCAN+rVV10": 0.82, "optB88-vdW": 0.7, "RPBE": 0.82}], "agreement": {"margin": 0.05, "all methods but RPBE": {"on_each_member's_sign": {"agree": 2, "disagree": 0}, "on_each_pair's_order": {"agree": 1, "disagree": 0}}, "all methods": {"on_each_member's_sign": {"agree": 2, "disagree": 0}, "on_each_pair's_order": {"agree": 0, "disagree": 1}}, "r²SCAN+rVV10 against rev-vdW-DF2": {"on_each_member's_sign": {"agree": 2, "disagree": 0}, "on_each_pair's_order": {"agree": 1, "disagree": 0}, "mean_difference": 0.065, "mean_absolute_difference_as_percent_of_the_mean_size": 8.0, "mean_absolute_difference_in_changes_between_members_as_percent_of_their_mean_size": 47.8}, "optB88-vdW against rev-vdW-DF2": {"on_each_member's_sign": {"agree": 2, "disagree": 0}, "on_each_pair's_order": {"agree": 1, "disagree": 0}, "mean_difference": 0.015, "mean_absolute_difference_as_percent_of_the_mean_size": 1.8, "mean_absolute_difference_in_changes_between_members_as_percent_of_their_mean_size": 13.0}, "RPBE against rev-vdW-DF2": {"on_each_member's_sign": {"agree": 2, "disagree": 0}, "on_each_pair's_order": {"agree": 0, "disagree": 1}, "mean_difference": -0.04, "mean_absolute_difference_as_percent_of_the_mean_size": 19.6, "mean_absolute_difference_in_changes_between_members_as_percent_of_their_mean_size": 139.1}}}]}